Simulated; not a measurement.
{"material": "amorphous Sn₅₅Zn₃₀In₁₅ oxide", "family": "amorphous oxide semiconductors", "design": {"base": "Sn", "second": "In", "second_percent": 15, "third": "Zn", "third_percent": 30, "fourth": null, "fourth_percent": 0}, "nominal_atomic_percent": {"In": 5.71, "O": 61.9, "Sn": 20.95, "Zn": 11.43}, "method": "One cell of this glass, which learned potentials quenched from the melt and DFT then relaxed. One cell's values scatter about the glass's. Springs kept the hot anions from pairing. So fast a quench leaves more disorder than a real glass has, and the composition may really crystallise or unmix. VASP then calculated the cells in r²SCAN+rVV10 at one k-point, without spin. A cell counts as relaxed if no force is over 0.15 eV/Å. A learned potential proposes how the ions follow a strain or a field, and directions in which it slides are pinned. That can leave one cell's modulus a fifth too high. The moduli are Voigt's averages, an upper bound. Neighbours are counted within 1.32 times the cation's usual distance to its three nearest anions, and their means are over the cations. The mean bond length averages each kind of bond's median. The formation energy is from the elements' crystals and molecules, whose runs had their own cutoff and k-meshes, with no correction. The electrons' responses are plain r²SCAN's. ε∞ is from our DFT code, by perturbation theory on a 3×3×3 mesh, with the cells as VASP had relaxed them. The ions' part of κ is VASP's, with Born charges from a finite field at one k-point. The spectrum is VASP's, of independent electrons on a 3×3×3 mesh, with the empty bands raised by HSE06's shift. Tauc's line is fitted where α is 30,000 to 200,000 per cm, and no gap is given where it ends well below the cells' lowest transitions. The index is at 633 nm, from our DFT code's ε∞, with that spectrum's dispersion.", "check_against_measurements": {"summary": "Against measurements on dense films and bulk glasses of oxides and oxynitrides, this method's mean error, and its root-mean-square error in a change, were: density 1% low and 5% (45 cases); Young's modulus 18% low and 21% (29 cases); index 1% high and 3% (34 cases); dielectric constant κ 3% low and 37% (76 cases); Tauc gap 13% low and 23% (31 cases, and 1 with no value). Over amorphous materials of all sorts, they were 1% high and 2% for 50 bond lengths, and 1% high and 13% for 53 coordination numbers. No formation energy or thermal conductivity was compared. Those cases had ε∞ from VASP's finite field at one k-point, so the index and κ with our DFT code's ε∞ haven't been compared with measurements.", "properties": {"density": {"bar": "met", "least_change_taken_as_resolved": "12%"}, "Young's modulus": {"bar": "missed, with an error in a change of 21% (23% among films), against a bar of 11% and 64% for predicting no change", "least_change_taken_as_resolved": "26%"}, "refractive index": {"bar": "missed, with an error in a change of 4.1% among films, against a bar of 3.5% and 19% for predicting no change", "least_change_taken_as_resolved": "7%"}, "dielectric constant κ": {"bar": "missed, with an error in a change of 37% (45% among films), against a bar of 15% and 90% for predicting no change", "least_change_taken_as_resolved": "57%"}, "mean bond length": {"bar": "missed, with an error in a change of 2.7% among films, against a bar of 2% and 22% for predicting no change", "least_change_taken_as_resolved": "4%"}, "mean coordination number": {"bar": "missed, with an error in a change of 13% (15% among films), against a bar of 10% and 69% for predicting no change", "least_change_taken_as_resolved": "17%"}}}, "atoms_in_the_cell": {"In": 6, "O": 62, "Sn": 21, "Zn": 11}, "density_g_per_cm3": 6.488, "youngs_modulus_gpa": 113.87, "mean_coordination": 5.342, "mean_bond_length_angstrom": 2.061, "formation_energy_ev_per_atom": -1.73, "static_dielectric_constant": 14.561, "refractive_index": 2.168, "bulk_modulus_gpa": 107.263, "shear_modulus_gpa": 43.032, "electronic_dielectric_constant": 4.404, "hse06_gap_between_levels_at_gamma_ev": 2.204, "failures": [], "structure_from_the_learned_potential": {"cubic_cell_side_angstrom": 10.786, "positions_angstrom": {"In": [[6.522, 9.893, 6.466], [1.192, 3.302, 1.749], [3.52, 3.983, 4.688], [3.404, 0.76, 6.679], [1.138, 1.532, 4.564], [10.647, 10.0, 6.787]], "O": [[0.545, 6.111, 10.364], [4.64, 5.605, 3.829], [10.663, 2.358, 3.159], [5.568, 0.048, 2.059], [1.909, 5.984, 7.163], [5.227, 2.506, 4.043], [7.567, 1.228, 10.319], [3.486, 8.56, 2.894], [7.296, 4.06, 4.7], [2.784, 0.579, 0.962], [3.511, 4.477, 8.896], [1.781, 10.617, 5.775], [5.848, 7.779, 2.352], [2.72, 7.818, 5.541], [3.878, 10.782, 4.145], [9.858, 6.196, 5.077], [4.59, 9.41, 10.558], [7.156, 6.539, 9.664], [2.64, 2.58, 3.177], [0.343, 1.901, 0.369], [6.66, 8.904, 8.333], [8.867, 3.655, 10.314], [6.006, 3.929, 9.519], [9.993, 3.672, 5.82], [7.754, 1.352, 5.566], [1.098, 7.404, 3.458], [9.401, 5.919, 7.887], [9.263, 9.547, 3.241], [0.186, 8.555, 5.306], [10.638, 4.829, 2.17], [2.551, 7.612, 9.601], [6.985, 6.167, 6.812], [0.974, 8.539, 7.783], [2.35, 6.085, 1.527], [4.871, 4.015, 6.397], [5.444, 0.964, 6.797], [7.567, 6.986, 4.242], [0.752, 8.568, 0.888], [6.985, 4.96, 1.741], [9.428, 8.452, 9.483], [7.944, 1.914, 2.5], [9.204, 7.252, 1.615], [5.107, 2.734, 1.44], [2.437, 2.572, 6.022], [7.032, 8.976, 0.221], [4.672, 6.984, 8.205], [6.981, 10.107, 4.361], [5.272, 8.497, 5.435], [7.688, 3.314, 7.323], [8.612, 8.862, 6.524], [1.233, 10.647, 3.105], [2.609, 1.502, 8.681], [4.588, 6.38, 0.257], [9.594, 10.725, 0.957], [1.606, 4.812, 4.526], [4.836, 1.153, 9.931], [1.17, 10.377, 9.882], [3.57, 9.77, 7.937], [10.123, 0.888, 7.977], [2.674, 3.747, 0.347], [10.104, 0.633, 5.244], [0.603, 3.563, 8.583]], "Sn": [[8.541, 4.976, 6.233], [4.119, 6.749, 2.25], [9.099, 8.131, 4.615], [0.671, 1.699, 9.184], [2.02, 9.187, 4.197], [0.766, 10.653, 1.181], [0.342, 6.707, 1.75], [2.956, 7.831, 7.552], [5.316, 9.341, 3.56], [8.575, 0.537, 3.868], [6.614, 3.412, 2.847], [0.578, 8.17, 9.683], [2.684, 5.706, 10.323], [1.077, 6.528, 5.379], [6.275, 2.643, 5.93], [3.229, 10.633, 9.773], [5.617, 7.816, 9.866], [6.213, 10.757, 0.156], [4.037, 1.289, 2.55], [4.384, 3.083, 10.291], [8.169, 7.52, 8.159]], "Zn": [[9.023, 1.866, 0.731], [7.411, 4.919, 10.665], [7.552, 2.691, 9.12], [10.126, 4.815, 9.359], [10.472, 4.161, 4.016], [7.513, 6.721, 2.346], [2.11, 4.023, 7.436], [5.885, 6.643, 5.175], [8.89, 8.944, 0.714], [9.331, 2.033, 6.563], [5.372, 5.147, 7.953]]}}, "structure_relaxed_by_dft": {"cubic_cell_side_angstrom": 10.779, "positions_angstrom": {"In": [[6.509, 9.878, 6.464], [1.187, 3.305, 1.751], [3.516, 3.972, 4.68], [3.406, 0.75, 6.665], [1.13, 1.526, 4.562], [10.636, 9.989, 6.79]], "O": [[0.545, 6.113, 10.351], [4.638, 5.585, 3.813], [10.636, 2.339, 3.146], [5.571, 0.053, 2.055], [1.905, 5.981, 7.168], [5.218, 2.506, 4.043], [7.575, 1.207, 10.291], [3.474, 8.556, 2.896], [7.287, 4.067, 4.694], [2.787, 0.572, 0.969], [3.512, 4.472, 8.886], [1.782, 10.596, 5.773], [5.836, 7.779, 2.356], [2.725, 7.796, 5.531], [3.887, 0.01, 4.15], [9.846, 6.175, 5.065], [4.583, 9.402, 10.554], [7.161, 6.537, 9.655], [2.629, 2.578, 3.172], [0.352, 1.902, 0.366], [6.653, 8.906, 8.337], [8.871, 3.651, 10.309], [6.011, 3.924, 9.517], [9.986, 3.663, 5.824], [7.751, 1.365, 5.541], [1.089, 7.393, 3.459], [9.402, 5.92, 7.874], [9.265, 9.528, 3.235], [0.183, 8.538, 5.316], [10.629, 4.826, 2.172], [2.558, 7.614, 9.6], [6.973, 6.163, 6.811], [0.983, 8.536, 7.777], [2.348, 6.086, 1.521], [4.86, 4.01, 6.39], [5.446, 0.963, 6.795], [7.556, 6.976, 4.241], [0.745, 8.569, 0.893], [6.976, 4.965, 1.736], [9.428, 8.46, 9.468], [7.923, 1.921, 2.489], [9.195, 7.241, 1.604], [5.095, 2.75, 1.443], [2.434, 2.559, 6.012], [7.027, 8.959, 0.236], [4.672, 6.976, 8.205], [6.989, 10.09, 4.356], [5.257, 8.492, 5.436], [7.672, 3.319, 7.313], [8.602, 8.853, 6.522], [1.239, 10.636, 3.108], [2.607, 1.5, 8.671], [4.59, 6.369, 0.257], [9.58, 10.734, 0.999], [1.608, 4.803, 4.527], [4.83, 1.157, 9.93], [1.169, 10.365, 9.879], [3.578, 9.764, 7.935], [10.116, 0.89, 7.977], [2.663, 3.745, 0.344], [10.096, 0.615, 5.24], [0.609, 3.569, 8.57]], "Sn": [[8.529, 4.972, 6.226], [4.112, 6.748, 2.246], [9.09, 8.12, 4.613], [0.671, 1.709, 9.175], [2.006, 9.168, 4.201], [0.766, 10.653, 1.186], [0.34, 6.702, 1.748], [2.966, 7.828, 7.543], [5.311, 9.345, 3.56], [8.578, 0.539, 3.847], [6.601, 3.422, 2.846], [0.587, 8.175, 9.679], [2.682, 5.704, 10.307], [1.071, 6.515, 5.382], [6.266, 2.639, 5.922], [3.228, 10.628, 9.769], [5.615, 7.809, 9.861], [6.213, 10.744, 0.154], [4.035, 1.291, 2.548], [4.382, 3.09, 10.286], [8.167, 7.52, 8.154]], "Zn": [[9.014, 1.882, 0.731], [7.412, 4.92, 10.654], [7.556, 2.688, 9.111], [10.126, 4.819, 9.348], [10.448, 4.152, 4.014], [7.501, 6.729, 2.335], [2.122, 4.015, 7.417], [5.869, 6.635, 5.169], [8.889, 8.947, 0.719], [9.324, 2.022, 6.558], [5.379, 5.139, 7.943]]}}, "run_times": ["r²SCAN response to a field in our DFT code, 4 runs (100 to 102 atoms): 30 to 31 s each on one H100."]}